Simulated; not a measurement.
{"formula": "Cs2BiSb2", "space_group": "Fmmm", "property": "relaxed structure and formation energy", "method": {"name": "r²SCAN+rVV10", "program": "dft"}, "notes": ["A learned potential took the relaxation's first steps, and DFT finished it. No distortion of lower symmetry was looked for, except any that an order of spins or orbitals brings, so the crystal may be unstable against one.", "The values with spin–orbit coupling rest on a further run, with no atom moved. All the others leave it out.", "The hull is built from a list of measured and predicted phases of these elements, in the same method. Most of those were relaxed by a learned potential and then loosely by DFT, which in a few left the potential's cell as it was.", "Without spin–orbit coupling, which lowers free atoms of Tl, Pb, Bi and Po, the cohesive energy is too high.", "A label such as Cs1 counts that element's sites, in the structure's order.", "The formation energy is relative to bcc Cs, rhombohedral Bi and rhombohedral Sb.", "Our list of phases has no other structure of this formula, so none was compared.", "Without spin–orbit coupling, the gap in r²SCAN+rVV10 of a compound of Pb, Bi or Po can be far wider than the real one, as it is in PbTe and Bi₂Te₃."], "caution": "Some of these results are doubtful; see the notes after them.", "structure": {"cell": {"a": 9.906, "b": 11.638, "c": 16.482}, "sites": [["Cs", "8f", 0.25, 0.25, 0.25], ["Cs", "8h", 0, 0.2508, 0], ["Bi", "8i", 0, 0, 0.3273], ["Sb", "16n", 0.2494, 0, 0.416]], "relaxed_in": "r²SCAN+rVV10", "before_relaxation": {"source": "a calculated one, made by putting other elements into a structure from the Materials Project or the Crystallography Open Database and relaxing it with the learned potential PET-OMat", "space_group": "Fmmm", "cell": {"a": 10.651, "b": 11.395, "c": 17.167}, "sites": [["Cs", "8f", 0.25, 0.25, 0.25], ["Cs", "8h", 0, 0.2469, 0], ["Bi", "8i", 0, 0, 0.332], ["Sb", "16n", 0.2364, 0, 0.419]]}}, "values": {"formation_energy_eV_per_atom": -0.472, "energy_above_hull_meV_per_atom": 30, "cohesive_energy_eV_per_atom": 2.41, "band_gap_eV": 0.33, "gap_is_direct": true, "least_direct_gap_eV": 0.33, "density_g_per_cm3": 5.02, "volume_Å3_per_atom": 47.51, "magnetic_order": "none", "formation_energy_with_spin_orbit_eV_per_atom": -0.481, "band_gap_with_spin_orbit_eV": 0.29, "least_direct_gap_with_spin_orbit_eV": 0.29, "dimensions_of_bonding": 3, "is_polar": false, "nearest_neighbours_Å": {"Sb–Sb": 2.77, "Bi–Sb": 2.87, "Cs–Sb": 3.99}, "neighbours": {"Cs1": "4 Sb at 3.99 Å, 4 Bi at 4.03 Å and 6 Cs (4 at 4.81 and 2 at 4.95 Å)", "Cs2": "8 Sb (4 at 4.05 and 4 at 4.07 Å), 2 Bi at 4.06 Å and 4 Cs at 4.81 Å", "Bi": "2 Sb at 2.87 Å (119° apart) and 6 Cs (4 at 4.03 and 2 at 4.06 Å)", "Sb": "1 Sb at 2.77 Å, 1 Bi at 2.87 Å (Sb–Sb–Bi 121°) and 6 Cs (2 at 3.99, 2 at 4.05 and 2 at 4.07 Å)"}, "lowest_mixture_of_other_formulas": [{"formula": "CsSb", "space_group": "P2_12_12_1", "share_of_atoms": 0.4, "formation_energy_eV_per_atom": -0.621, "structure_is_from": "the Materials Project"}, {"formula": "Cs4Bi7Sb", "space_group": "Cm", "share_of_atoms": 0.343, "formation_energy_eV_per_atom": -0.403, "structure_is_from": "our own calculations"}, {"formula": "CsSb2", "space_group": "C2/m", "share_of_atoms": 0.257, "formation_energy_eV_per_atom": -0.45, "structure_is_by_analogy": true}], "energy_above_that_mixture_meV_per_atom": 30}, "notes_on_the_results": {"notes": ["With a gap as narrow as this crystal's, r²SCAN+rVV10 can put the wrong valley lowest, as it does in Ge.", "No moments survive from a start with parallel spins.", "The band gap is direct, at the zone-boundary point k = (0, 1, 0). Here k is in the reciprocal axes of the conventional cell.", "Spin–orbit coupling changes the gap by at most a third, and on average narrows the direct gaps by under a third of the least one, so the bands are taken not to be inverted by it."], "on_the_method": {"known_error": "On compounds with a large volume per atom in our tests, it missed measured formation enthalpies by 0.06 eV per atom and volumes by 1.7% on average. Its competing phases and elements may have used any of our builds. Put on one zero, their energies agreed within 0.13 meV per atom in nine of ten, but about one magnetic run in fifty ended in another state."}}, "run_times": {"relaxation_and_ground_state": ["The learned potential PET-MAD, first guess at the structure, which DFT may not use (10 atoms): 9 s on 4 vCPUs (Intel Xeon).", "r²SCAN+rVV10 single point, 2 runs (10 atoms): 8 s (32 k-points) and 20 s (3×3×3 k-mesh, spin-polarised) on 4 vCPUs.", "r²SCAN+rVV10 relaxation, 3 runs (10 atoms): from 8 s (45 k-points, 2 steps) to 43 s (45 k-points, 7 steps) on 4 vCPUs, summing to 69 s.", "r²SCAN+rVV10 single point with band energies, 2 runs (10 atoms, 45 k-points): 22 s (bands at 12 k-points) and 40 s (bands at 71 k-points) on 4 vCPUs (Intel Xeon 6975P-C).", "r²SCAN+rVV10+SOC single point with band energies (10 atoms, 32 k-points, bands at 10 k-points): 2.1 min on 4 vCPUs (AMD EPYC 7R43).", "r²SCAN+rVV10+SOC single point with band energies (10 atoms, 32 k-points, with a search for the band edges over many further k-points): 3 s on one H100 GPU.", "Together these used 20 vCPU-minutes and 3 s of an H100."]}}